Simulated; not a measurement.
{"formula": "Cs6AtBr5", "space_group": "C2/m", "property": "relaxed structure and formation energy", "method": {"name": "r²SCAN+rVV10", "program": "our DFT code", "known_error": "On compounds with a large volume per atom in our tests, it missed measured formation enthalpies by 0.06 eV per atom and volumes by 1.7% on average."}, "notes": ["A learned potential took the relaxation's first steps, and DFT finished it. No distortion of lower symmetry was looked for, except any that an order of spins or orbitals brings, so the crystal may be unstable against one.", "The values with spin–orbit coupling rest on a further run, with no atom moved. All the others leave it out. In our tests on six compounds, our DFT code and VASP differed by 0.01 eV per atom on average in the coupling's effect on the formation energy.", "The hull is built from a list of measured and predicted phases of these elements, in the same method. Most of those were relaxed by a learned potential and then loosely by DFT, which in a few left the potential's cell as it was.", "A label such as Cs1 counts that element's sites, in the structure's order.", "The formation energy is relative to bcc Cs, solid At₂ (a calculated form, as the solid has never been made) and solid Br₂.", "Our list of phases has no other structure of this formula, so none was compared.", "Nearly all the compounds of At from which the hull is built are copies of like elements' compounds, so a missing competing phase is likelier than usual.", "Spin–orbit coupling, left out unless a result names it, is strong in At. In our r²SCAN tests it raised four astatides' formation energies by 0.2 eV per At atom, lowered KAtF₄'s by as much, and narrowed the astatides' gaps by up to 0.9 eV.", "Astatine has no stable isotope, so this crystal is radioactive.", "The gap in r²SCAN+rVV10 is typically 20 to 30% too narrow, by our tests.", "With spin–orbit coupling a gap in r²SCAN+rVV10 is usually too narrow, so it needn't be nearer the real one than the gap without."], "values": {"formation_energy_eV_per_atom": -1.936, "energy_above_hull_meV_per_atom": 49, "band_gap_eV": 4.23, "gap_is_direct": true, "least_direct_gap_eV": 4.23, "density_g_per_cm3": 3.96, "volume_Å3_per_atom": 49.12, "magnetic_order": "none", "formation_energy_with_spin_orbit_eV_per_atom": -1.916, "band_gap_with_spin_orbit_eV": 3.57, "least_direct_gap_with_spin_orbit_eV": 3.57, "dimensions_of_bonding": 3, "is_polar": false, "nearest_neighbours_Å": {"Cs–Br": 3.52, "Cs–At": 3.81}, "neighbours": {"Cs1": "5 Br (1 at 3.52, 2 at 3.63 and 2 at 3.65 Å) and 1 At at 3.81 Å [CsBr₅At octahedron]", "Cs2": "5 Br at 3.57 to 3.69 Å and 1 At at 3.82 Å [CsBr₅At octahedron, angles 86 to 93°]", "At": "6 Cs (2 at 3.81 and 4 at 3.82 Å)", "Br1": "6 Cs (2 at 3.52 and 4 at 3.68 Å)", "Br2": "6 Cs (2 at 3.64 and 4 at 3.65 Å)", "Br3": "6 Cs (2 at 3.57, 2 at 3.63 and 2 at 3.69 Å)"}, "lowest_mixture_of_other_formulas": [{"formula": "CsBr", "space_group": "Pm-3m", "share_of_atoms": 0.833, "formation_energy_eV_per_atom": -2.06, "structure_is_from": "the Materials Project"}, {"formula": "CsAt", "space_group": "Pm-3m", "share_of_atoms": 0.167, "formation_energy_eV_per_atom": -1.614, "structure_is_by_analogy": true}], "energy_above_that_mixture_meV_per_atom": 49}, "structure": {"cell": {"a": 8.976, "b": 15.542, "c": 8.969, "beta": 109.58}, "sites": [["Cs", "4i", 0.2635, 0, 0.7442], ["Cs", "8j", 0.239, 0.3256, 0.7413], ["At", "2a", 0, 0, 0], ["Br", "2d", 0, 0.5, 0.5], ["Br", "4g", 0, 0.3319, 0], ["Br", "4h", 0, 0.1607, 0.5]], "relaxed_in": "r²SCAN+rVV10", "before_relaxation": {"source": "a guess, made by putting other elements into another crystal's structure, with its cell estimated from like compounds, by learned potentials and a fit to DFT's volumes", "space_group": "C2/m", "cell": {"a": 9.088, "b": 15.724, "c": 9.067, "beta": 109.54}, "sites": [["Cs", "4i", 0.2638, 0, 0.7419], ["Cs", "8j", 0.2385, 0.3247, 0.7416], ["At", "2a", 0, 0, 0], ["Br", "2d", 0, 0.5, 0.5], ["Br", "4g", 0, 0.3328, 0], ["Br", "4h", 0, 0.1597, 0.5]]}}, "notes_on_the_results": {"notes": ["The relaxed crystal is itself among the listed phases, one built by analogy with a form of Cs₆IBr₅.", "No moments survive from a start with parallel spins.", "The band gap is direct, at Γ."]}, "run_times": {"relaxation_and_ground_state": ["The learned potential PET-MAD, first guess at the structure, which DFT may not use (12 atoms): 8 s on 4 vCPUs (AMD EPYC).", "Our DFT code, r²SCAN+rVV10 single point (12 atoms, 3×3×3 k-mesh, spin-polarised): 34 s on 16 vCPUs (Intel Xeon).", "Our DFT code, r²SCAN+rVV10 single point (12 atoms, 18 k-points): 60 s on 4 vCPUs (Intel Xeon).", "Our DFT code, r²SCAN+rVV10 relaxation, 2 runs (12 atoms): 51 s (80 k-points, 2 steps) and 2.2 min (3×3×3 k-mesh, 12 steps) on 16 vCPUs (Intel Xeon).", "Our DFT code, r²SCAN+rVV10 single point with band energies, 2 runs (12 atoms, 3×3×3 k-mesh): 17 s (bands at 22 k-points) and 40 s (bands at 52 k-points) on 16 vCPUs (Intel Xeon).", "Our DFT code, r²SCAN+rVV10+SOC single point with band energies, 2 runs (12 atoms, 18 k-points): 2.0 min (bands at 9 k-points) and 14 min (with a search for the band edges over many further k-points) on 16 vCPUs (Intel Xeon).", "Together these used 5.7 vCPU-hours."]}}